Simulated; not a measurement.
{"material": "amorphous Ho₀.₇Ta₀.₃O₁.₈ on GaN", "family": "amorphous insulators on GaN and silicon carbide", "design": {"channel": "GaN", "host": "Ho", "guest": "Ta", "share": 0.3, "nitrogen": 0}, "what": "one cell of amorphous Ho₀.₇Ta₀.₃O₁.₈", "formula": "Ho24Ta10O61", "method": "Quenched from the melt with the learned potential PET-MAD, which also gave the vibrations, and relaxed with its cell in r²SCAN (our DFT code). The gap with vibrations is from one snapshot, so its difference from the gap at rest is noisy. A gap is at Γ. It passes over one filled level for every 20 anions, and up to as many empty ones that are spread over fewer than ten atoms. The optical permittivity is from r²SCAN in VASP.", "check_against_measurements": {"summary": "Barriers for holes were compared with 18 photoemission values from three groups, mostly of simple oxides on GaN. A change of insulator within one group's values was 0.63 eV off, against 1.03 eV for predicting no change, but among the metal oxides alone it was hardly better than predicting no change. Barriers for electrons failed the same check (1.6 eV off, no better than no change), and oxynitrides, the interface's own dipole and the other properties are unchecked.", "properties": {"barrier for holes": {"bar": "missed, with an error in a change of 0.63 eV, where 0.5 was allowed and predicting no change gives 1.03", "least_change_taken_as_resolved": "0.65 eV"}}, "failed": {"barrier for electrons": "an error in a change of 1.63 eV, against a bar of 0.50 and 1.60 for predicting no change"}}, "known_limit": "Against 12 measured cases on GaN and SiC, ten of this method's conduction edges were within about 0.8 eV, as often high as low. MgO's was about 3 eV too low, and that of an oxide of Al and Ti 1.5 eV too high. So a change in the barrier for electrons between insulators was no better than predicting none. Where our DFT code holds a lanthanide's 4f shell in the core, it uses pslibrary's PAW files with an added f projector. That projector was set by agreement with VASP, so a repeat in VASP isn't wholly independent.", "caveats": ["The learned potential treated Ho as Y. DFT has Ho with its 4f shell in the core, so the edges leave out any 4f levels.", "By our own rule, a cell is partly crystallised if its cations' strongest Bragg peak is over half a perfect crystal's. Glassy ones have 0.15 to 0.4 of it, and some lie between.", "The hybrid's gaps of these glasses can miss those of real films by about 2 eV either way. Silica's is 9.9 eV against a measured 8.9 (Afanas'ev and Stesmans, 2000), and MgO's barriers on GaN are 2.3 eV for holes and 0.1 for electrons, against a measured 1.2 and 2.8 (Supardan and colleagues, 2019)."], "quench_ps": 13.8, "partly_crystallised": false, "density_g_cm3": 8.363, "optical_permittivity_zz": 3.883, "gap_ev": {"r2scan": 4.436, "hse06": 5.505, "dielectric_dependent_pbe0": 6.331, "dielectric_dependent_pbe0_with_vibrations": 6.12}, "cations": {"Ho": {"anions_around": 6.5, "median_bond_angstrom": 2.279}, "Ta": {"anions_around": 5.6, "median_bond_angstrom": 1.953}}, "largest_force_left_ev_angstrom": 0.035, "structure_from_learned_potential": {"lattice_angstrom": [[11.089, 0.0, 0.0], [0.0, 11.089, 0.0], [0.0, 0.0, 11.089]], "sites_fractional": [["Ta", 0.4655, 0.4005, 0.5162], ["Ho", 0.282, 0.6915, 0.8284], ["O", 0.3388, 0.1079, 0.1098], ["Ho", 0.4526, 0.1834, 0.9514], ["O", 0.0953, 0.8776, 0.1662], ["O", 0.7547, 0.8214, 0.6085], ["O", 0.0271, 0.8271, 0.6367], ["Ho", 0.8945, 0.3253, 0.7947], ["O", 0.6213, 0.4768, 0.4831], ["Ta", 0.3933, 0.0017, 0.2332], ["O", 0.6908, 0.4897, 0.004], ["O", 0.3668, 0.8308, 0.2052], ["Ho", 0.9674, 0.9916, 0.275], ["O", 0.4502, 0.6106, 0.1235], ["O", 0.5466, 0.7348, 0.4434], ["O", 0.5101, 0.7124, 0.6864], ["O", 0.888, 0.4264, 0.3521], ["O", 0.5613, 0.2495, 0.526], ["O", 0.3268, 0.3025, 0.483], ["O", 0.7061, 0.5625, 0.7615], ["Ho", 0.8157, 0.7691, 0.2134], ["O", 0.6222, 0.8068, 0.9395], ["Ho", 0.6453, 0.1499, 0.7052], ["O", 0.993, 0.053, 0.6907], ["Ho", 0.7652, 0.6581, 0.9217], ["O", 0.2609, 0.1915, 0.8764], ["Ta", 0.9367, 0.5868, 0.4052], ["O", 0.3898, 0.8113, 0.9418], ["O", 0.3859, 0.5334, 0.8904], ["O", 0.6376, 0.7197, 0.1604], ["Ho", 0.1784, 0.7385, 0.266], ["Ta", 0.8613, 0.9293, 0.6935], ["Ta", 0.1225, 0.1182, 0.7985], ["Ho", 0.0155, 0.854, 0.9866], ["O", 0.0992, 0.2752, 0.6924], ["O", 0.2184, 0.5874, 0.1328], ["O", 0.8583, 0.9303, 0.0875], ["Ho", 0.683, 0.6436, 0.5892], ["O", 0.3136, 0.3551, 0.1669], ["O", 0.3978, 0.5171, 0.4007], ["O", 0.029, 0.1505, 0.1712], ["Ho", 0.4882, 0.8836, 0.7706], ["Ho", 0.0477, 0.5361, 0.0241], ["Ho", 0.7368, 0.3139, 0.4383], ["O", 0.5146, 0.04, 0.3497], ["O", 0.2325, 0.8022, 0.4518], ["O", 0.8671, 0.1803, 0.3587], ["Ho", 0.5674, 0.4422, 0.8325], ["O", 0.2283, 0.0566, 0.6289], ["O", 0.4939, 0.3708, 0.0186], ["O", 0.7794, 0.0436, 0.5812], ["O", 0.9442, 0.5034, 0.8557], ["O", 0.1092, 0.5593, 0.3852], ["Ta", 0.9604, 0.2872, 0.2506], ["Ho", 0.3918, 0.1103, 0.505], ["O", 0.6254, 0.3908, 0.2541], ["O", 0.4265, 0.4876, 0.6496], ["O", 0.6297, 0.1821, 0.0678], ["O", 0.5212, 0.0036, 0.611], ["O", 0.0561, 0.9952, 0.4556], ["O", 0.7705, 0.6332, 0.3595], ["Ho", 0.6537, 0.928, 0.4608], ["Ta", 0.1579, 0.908, 0.5648], ["Ho", 0.379, 0.6883, 0.5458], ["Ho", 0.9954, 0.1811, 0.533], ["O", 0.0724, 0.3892, 0.1668], ["O", 0.9106, 0.6737, 0.0633], ["O", 0.1317, 0.9712, 0.8773], ["O", 0.9799, 0.7377, 0.3295], ["O", 0.5519, 0.0498, 0.8585], ["O", 0.1953, 0.567, 0.697], ["O", 0.4571, 0.2847, 0.7698], ["O", 0.0833, 0.2798, 0.3825], ["O", 0.7827, 0.0155, 0.8152], ["Ho", 0.6997, 0.0053, 0.9994], ["Ho", 0.2659, 0.3845, 0.7619], ["Ho", 0.0127, 0.6413, 0.728], ["Ta", 0.6675, 0.3474, 0.0972], ["O", 0.5386, 0.9482, 0.1166], ["O", 0.9015, 0.5911, 0.568], ["O", 0.2924, 0.8262, 0.677], ["O", 0.2833, 0.0377, 0.353], ["O", 0.7912, 0.9228, 0.3292], ["O", 0.2058, 0.4144, 0.9581], ["Ho", 0.1734, 0.2327, 0.0612], ["Ho", 0.5762, 0.5908, 0.302], ["O", 0.1093, 0.6922, 0.9078], ["Ho", 0.2213, 0.4081, 0.3347], ["O", 0.8345, 0.318, 0.1278], ["Ta", 0.4997, 0.786, 0.0721], ["Ta", 0.346, 0.4856, 0.0585], ["O", 0.885, 0.7947, 0.8194], ["O", 0.0197, 0.2005, 0.9084], ["O", 0.8384, 0.289, 0.6044], ["O", 0.7063, 0.2898, 0.8352]]}, "structure_after_r2scan": {"lattice_angstrom": [[11.101, 0.313, -0.126], [0.313, 10.962, 0.091], [-0.126, 0.091, 11.014]], "sites_fractional": [["Ta", 0.4664, 0.399, 0.5123], ["Ho", 0.2735, 0.703, 0.8308], ["O", 0.3302, 0.1048, 0.1132], ["Ho", 0.4457, 0.1847, 0.9572], ["O", 0.0901, 0.8723, 0.171], ["O", 0.7686, 0.8183, 0.6066], ["O", 0.0383, 0.8371, 0.6481], ["Ho", 0.8648, 0.3611, 0.7758], ["O", 0.6226, 0.4725, 0.4856], ["Ta", 0.3886, 0.9946, 0.2367], ["O", 0.6842, 0.4916, 0.9933], ["O", 0.3685, 0.8231, 0.2069], ["Ho", 0.9573, 0.9929, 0.2724], ["O", 0.4532, 0.6067, 0.121], ["O", 0.5498, 0.7354, 0.4497], ["O", 0.5347, 0.6969, 0.6957], ["O", 0.8891, 0.4247, 0.3494], ["O", 0.5656, 0.2451, 0.527], ["O", 0.3317, 0.3032, 0.4747], ["O", 0.7285, 0.5314, 0.751], ["Ho", 0.8118, 0.7692, 0.2174], ["O", 0.626, 0.8013, 0.945], ["Ho", 0.628, 0.146, 0.7128], ["O", 0.9811, 0.0685, 0.6919], ["Ho", 0.7728, 0.6499, 0.9146], ["O", 0.2559, 0.19, 0.8777], ["Ta", 0.9406, 0.5783, 0.4096], ["O", 0.393, 0.8108, 0.9377], ["O", 0.3815, 0.5411, 0.8887], ["O", 0.6363, 0.7157, 0.1711], ["Ho", 0.1758, 0.7306, 0.2747], ["Ta", 0.8601, 0.9386, 0.6936], ["Ta", 0.1091, 0.1323, 0.8021], ["Ho", 0.009, 0.8596, 0.991], ["O", 0.1126, 0.2797, 0.6833], ["O", 0.2213, 0.5794, 0.1458], ["O", 0.8536, 0.9323, 0.0949], ["Ho", 0.6983, 0.6386, 0.5835], ["O", 0.3216, 0.3458, 0.1593], ["O", 0.4002, 0.5201, 0.3938], ["O", 0.0322, 0.1473, 0.1656], ["Ho", 0.4949, 0.8736, 0.7736], ["Ho", 0.0502, 0.5415, 0.0261], ["Ho", 0.7386, 0.303, 0.4374], ["O", 0.5086, 0.0402, 0.3514], ["O", 0.2344, 0.7873, 0.4566], ["O", 0.8789, 0.1791, 0.3559], ["Ho", 0.5604, 0.4507, 0.8231], ["O", 0.2199, 0.0584, 0.6174], ["O", 0.4953, 0.3723, 0.0116], ["O", 0.7624, 0.049, 0.5826], ["O", 0.9437, 0.5201, 0.8616], ["O", 0.1124, 0.5509, 0.3901], ["Ta", 0.9647, 0.2865, 0.2459], ["Ho", 0.3858, 0.1067, 0.5044], ["O", 0.6306, 0.3907, 0.2504], ["O", 0.4227, 0.4879, 0.6456], ["O", 0.6336, 0.1811, 0.064], ["O", 0.5167, 0.9975, 0.6141], ["O", 0.0498, 0.9914, 0.4536], ["O", 0.7699, 0.6358, 0.3729], ["Ho", 0.6532, 0.9275, 0.4646], ["Ta", 0.1621, 0.9069, 0.5605], ["Ho", 0.3938, 0.6859, 0.5533], ["Ho", 0.0165, 0.1891, 0.5294], ["O", 0.0747, 0.3884, 0.1624], ["O", 0.9038, 0.6754, 0.064], ["O", 0.1174, 0.9827, 0.8876], ["O", 0.9771, 0.7294, 0.3287], ["O", 0.5402, 0.0465, 0.8623], ["O", 0.1932, 0.5762, 0.7038], ["O", 0.4516, 0.286, 0.7738], ["O", 0.096, 0.2765, 0.3735], ["O", 0.7724, 0.0149, 0.8172], ["Ho", 0.6904, 0.9977, 0.0008], ["Ho", 0.2632, 0.3882, 0.7609], ["Ho", 0.0121, 0.6514, 0.7313], ["Ta", 0.668, 0.3475, 0.0917], ["O", 0.5317, 0.9468, 0.1177], ["O", 0.9127, 0.5819, 0.5751], ["O", 0.3098, 0.8273, 0.677], ["O", 0.2803, 0.0208, 0.3618], ["O", 0.7856, 0.9256, 0.3308], ["O", 0.2092, 0.4195, 0.956], ["Ho", 0.1714, 0.2352, 0.0583], ["Ho", 0.5773, 0.5892, 0.3075], ["O", 0.1085, 0.6981, 0.9169], ["Ho", 0.2258, 0.4065, 0.3224], ["O", 0.8365, 0.3212, 0.122], ["Ta", 0.4985, 0.7816, 0.0752], ["Ta", 0.3485, 0.4844, 0.0565], ["O", 0.8851, 0.7984, 0.8212], ["O", 0.0134, 0.2289, 0.9025], ["O", 0.8556, 0.3012, 0.5893], ["O", 0.6975, 0.2915, 0.8237]]}, "run_times": ["r²SCAN and HSE06 on the channel's crystal in our DFT code (4 atoms): 11 s on 16 vCPUs (Intel Xeon).", "melt, quench and vibrations of the glass with PET-MAD, 6 runs (95 atoms): 1,827 to 1,907 s each on 4 vCPUs (AMD EPYC).", "r²SCAN relaxation of the glass in our DFT code, 6 runs (95 atoms): 103 to 598 s each on 16 vCPUs (AMD EPYC).", "levels of the glass in our DFT code, once with HSE06 and twice with dielectric-dependent PBE0, 6 runs (95 atoms): 207 to 459 s each on 16 vCPUs (AMD EPYC, Intel Xeon).", "melt and quench of the insulator on the channel with PET-MAD, 10 runs (278 atoms): 1,091 to 1,837 s each on 16 vCPUs (AMD EPYC, Intel Xeon).", "r²SCAN relaxation of the stack in our DFT code, 10 runs (368 atoms): 366 to 1,556 s each on 16 vCPUs (AMD EPYC, Intel Xeon)."]}